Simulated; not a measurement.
{"property": "capture of carriers at a defect's level", "host": "Hf₀.₅Zr₀.₅O₂ in hafnia's polar orthorhombic form, with Hf and Zr in alternate (001) planes", "formula": "HfZrO4", "space_group": "Pc", "defect": "Mg on a site of Hf next to Sc on a site of Hf", "symbol": "Mg_Hf–Sc_Hf", "level": "(0/-1)", "series": ["Capture at the levels of Mg_Hf–Sc_Hf in Hf₀.₅Zr₀.₅O₂ in hafnia's polar orthorhombic form, with Hf and Zr in alternate (001) planes", "Capture at the (0/-1) level of Mg_Hf in Hf₀.₅Zr₀.₅O₂ in hafnia's polar orthorhombic form, with Hf and Zr in alternate (001) planes, alone and with a neighbouring defect", "Capture at the (0/-1) level of Sc_Hf in Hf₀.₅Zr₀.₅O₂ in hafnia's polar orthorhombic form, with Hf and Zr in alternate (001) planes, alone and with a neighbouring defect"], "method": "Every value is calculated by DFT, and not measured, in our plane-wave PAW DFT code. Each is under its method's name: the screened hybrid HSE06; DD-r²SCAN, which is r²SCAN with a share of 1/ε∞ = 0.205 of unscreened exact exchange; the middle-range hybrid HISS; or plain r²SCAN, whose gap is too narrow. The cell has 144 sites, on r²SCAN's lattice, with one mean-value k-point and smooth cutoffs centred on 510 eV (HSE06 and HISS) and 540 eV (DD-r²SCAN and r²SCAN). Each charge's start came from a search of many sites, shapes and spins in r²SCAN and HSE06, on an earlier build. HSE06 relaxed those starts. To find two states that a downhill path joins, one charge's structure is then given the other charge and relaxed. Each method relaxed both states at those spins, and followed each along the line through the minima, with closed shells kept unpolarised. Lower electronic states were searched for at both minima's structures, and not at the other points. The points take a looser SCF tolerance than the default, which moved a test's energy by under 0.2 meV. Where the carrier leaves its orbital on the defect, the difference of the two curves is extended as a straight line. Levels have Kumagai and Oba's correction (Phys. Rev. B 89, 195205), and count from that method's own band edges. The ions beyond the cell are added, as a second vibration that a point charge displaces, to the relaxation energies, Huang–Rhys factors, light, barriers and cross-sections. Cross-sections follow Alkauskas, Yan and Van de Walle (Phys. Rev. B 90, 075202), on each method's anharmonic curves. All take HSE06's electron–phonon coupling with the bands within 26 meV of the edge, uncorrected for the cell's charge, and a point charge's Sommerfeld factor at HSE06's harmonic mean mass. That analysis is by our own code. There is no spin–orbit coupling, dispersion term, vibrational entropy or narrowing of the gap by vibrations.", "lab_check": {"result": "This kind missed most of the marks that were set before it was compared with measurements. Only its levels passed. The figures are HSE06's, mostly for Si, Ge and GaN, and no gate oxide or silicon nitride was checked.", "levels": "Passed in HSE06 and DD-r²SCAN, and missed in the other two. 55 of 57 were found, and missed by 0.13 eV on average (10% of the gap), and by up to 0.67. DD-r²SCAN's missed by 0.13, HISS's by 0.18 and r²SCAN's by 0.28. Differences within a host missed by 0.14 eV, which is 90% of their mean size, though those over 0.2 eV had the right sign in 93% of pairs. The only three in oxides (Ga₂O₃ and ZnO) were all about 0.4 eV too shallow (34 to 71% of their depth). HSE06's gaps of GaN and AlN are 8% too narrow, and the other hybrids' 5 to 16% too wide. Oxides' gaps may be further off.", "relaxation_energies": "Missed. 20 were too large by 0.17 eV on average (53% of the measured mean), as an offset and not a factor, and the other hybrids' were larger still. In GaN about 0.07 eV of that comes from how the measured ones are defined. Changes within a host were good to 28%, and those over 0.1 eV had the right sign in 96% of pairs. Ten phonon energies were 37% too low, largely as they leave out the ions beyond the cell.", "light": "Missed. All 16 energies were too low, by 0.45 eV on average (17%; DD-r²SCAN's missed by 12% and HISS's by 11%) and by up to 1.3 in ZnO, though changes over 0.2 eV within a host all had the right sign. Ten widths in GaN were within 11% on average, but their order was unreliable.", "cross_sections": "Missed badly. 30 of 44 got a value. The 16 that release under three times their relaxation energy were off by a median factor of 10, and by up to 10⁵. The other 14 were off by a median factor of about 6,000, and by up to 10¹⁰ or more, nearly all too low, as were all 7 at attractive centres.", "barriers": "Missed. The cross-sections' own had a value for only 11, which missed by 0.02 eV on average, or as much as their size. Of the 16 classical barriers on the curves, 8 were under 0.1 eV, and the rest were 0.12 to 2.3 eV. So a high barrier or a small cross-section here doesn't show that the real capture is slow."}, "known_error": "A random sample, of 69 levels of 25 defects, was repeated in HSE06 in a cell about twice as large, at one k-point. In gaps over 2 eV the levels moved by 0.3% of the gap on average, the relaxation energies by 1.5% of their mean and the barriers by 5% of theirs. In narrower gaps those were 1.3%, 7% and 27%, the last mostly in a few cases. Cross-sections typically moved under twofold, but at worst by over 10⁵ (in Ge). By the later, fuller set of those repeats, about one in nine distances between the minima, and one in seven Huang–Rhys factors, moved by 10% or more. Searching 26 crossings in all coordinates changed their barriers by about 20% of their mean, and lowered 5 by over 0.1 eV. In a small cell, VASP's HSE06 repeated 172 sums of the two relaxation energies to 0.3% of their mean in the wider gaps, and to 0.5% in the narrower. In one more it ended in another electronic state, and was 55% higher. A barrier that rests on an extended curve is rough. Searching 61 defects again, with three times the random moves, found a lower state at 7 of their 183 stable charges (4%).", "definitions": "Q is the mass-weighted distance along the straight line from the higher charge's minimum (x = 0) to the lower's (x = 1). A charge's relaxation energy is its energy at the other's structure above its own minimum. Its phonon energy is from the cell's curvature along Q about that minimum, and its Huang–Rhys factor counts the phonons in its relaxation. A barrier on the curves is the least classical energy at which the two states meet, with the carrier at its band's edge. Tunnelling or a crossing off the line can make a real activation energy far lower, and a repulsive centre's field adds to it. Marcus's is (released − λ)²/4λ, for the mean relaxation energy λ, where the two are within twofold. A capture is inverted if it releases more than the final charge's relaxation energy. Light's energies are vertical ones, between the level and that band's edge. They're given where they lie in the gap and both charges keep the carrier on the defect, and don't show that it glows. A width is at half height, for a Gaussian. It takes one vibration along the line for all those in the cell, and so is narrower than they would give wherever soft and stiff ones both take part. A cross-section is for direct capture by many phonons alone, into one final structure, and is the coefficient over √(3kT/m), with the density-of-states mass. It leaves out capture through excited or hydrogen-like states, other vibrations, Auger capture and light, so a real one can be far larger. The carrier is taken to be in its band, though many oxides trap holes by themselves. A host's atom between the sites, with an empty site beside it, has sometimes just swung aside by about 1 Å, with its bonds whole. A small v is a vacancy.", "notes_with_values_in_HSE06_unless_they_name_another_method": ["In this host HSE06 traps a hole with no defect, about 0.35 eV from its band's edge. So a defect binds one only by as much as its level is deeper than that.", "Some of these results are doubtful; see the notes after them."], "band_gap_eV": {"HSE06": 5.62, "DD-r²SCAN": 6.33, "HISS": 6.49, "r²SCAN": 4.47}, "level_above_valence_band_eV": {"HSE06": 0.93, "DD-r²SCAN": 1.24, "HISS": 1.4, "r²SCAN": 0.2}, "distance_between_the_minima_u½Å": {"HSE06": 2.46, "DD-r²SCAN": 2.44, "HISS": 2.46, "r²SCAN": 2.08}, "longest_move_of_an_atom_Å": {"HSE06": 0.25, "DD-r²SCAN": 0.22, "HISS": 0.22, "r²SCAN": 0.18}, "part_of_each_relaxation_energy_from_ions_beyond_the_cell_eV": 0.29, "states": [{"charge": 0, "net_spin_μB": 1, "structure_in_HSE06": "One O lies between the sites, with 1 O at 1.31 Å, 1 Mg at 2.05 Å and 1 Zr at 2.34 Å. One Sc lies on a 7-fold site of Hf, with 7 O at 2.08 to 2.42 Å. One Mg lies 0.42 Å from a 7-fold site of Hf, with 7 O at 1.94 to 2.31 Å. A 3-fold site of O is empty, 1.00 Å from the O, 3.90 Å from the Sc and 2.41 Å from the Mg.", "relaxation_is_a_rough_one_from_an_extended_curve_in": "HSE06, DD-r²SCAN and r²SCAN", "relaxation_energy_eV": {"HSE06": 1.26, "DD-r²SCAN": 1.33, "HISS": 1.51, "r²SCAN": 0.75}, "phonon_energy_meV": {"HSE06": 41, "DD-r²SCAN": 42, "HISS": 44, "r²SCAN": 34}, "Huang_Rhys_factor": {"HSE06": 27.0, "DD-r²SCAN": 28.0, "HISS": 32.0, "r²SCAN": 17.0}}, {"charge": -1, "net_spin_μB": 0, "structure_in_HSE06": "One Sc lies on a 7-fold site of Hf, with 7 O at 2.10 to 2.41 Å. One Mg lies 0.31 Å from a 7-fold site of Hf, with 7 O at 1.98 to 2.43 Å. Those two atoms are 4.01 Å apart. Of the host's other atoms, these have drawn together: O–O from 2.72 to 1.46 Å. Of the host's other atoms, these have drawn apart: O–Hf from 2.14 to 3.24 Å.", "relaxation_energy_eV": {"HSE06": 1.53, "DD-r²SCAN": 1.56, "HISS": 1.65, "r²SCAN": 1.18}, "phonon_energy_meV": {"HSE06": 42, "DD-r²SCAN": 43, "HISS": 44, "r²SCAN": 41}, "Huang_Rhys_factor": {"HSE06": 33.0, "DD-r²SCAN": 33.0, "HISS": 35.0, "r²SCAN": 25.0}}], "electron_capture": {"reaction": "Mg_Hf–Sc_Hf(0) + e⁻ → Mg_Hf–Sc_Hf(-1)", "centre": "neutral", "energy_released_eV": {"HSE06": 4.69, "DD-r²SCAN": 5.09, "HISS": 5.09, "r²SCAN": 4.27}, "Marcus's_barrier_eV": {"HSE06": 1.94, "DD-r²SCAN": 2.3, "HISS": 1.95, "r²SCAN": "over 2.5"}, "emitted_light_eV": {"HSE06": 3.16, "DD-r²SCAN": 3.53, "HISS": 3.44, "r²SCAN": 3.09}, "its_width_at_0_K_eV": {"HSE06": 0.64, "DD-r²SCAN": 0.65, "HISS": 0.67, "r²SCAN": 0.62}, "doubts_on_the_cross_section": "In HSE06 the capture releases over three times its relaxation energy, where one vibration gives far too little, and other routes usually take over.", "direct_multiphonon_cross_section_at_300_K_cm²": {"HSE06": "under 1e-24", "DD-r²SCAN": "under 1e-24", "HISS": "under 1e-24", "r²SCAN": "under 1e-24"}, "in_HSE06": {"coupling_eV_per_u½Å": 0.032, "coupling_taken_at": "Mg_Hf–Sc_Hf(0)", "Sommerfeld_factor_at_300_K": 1.0}}, "hole_capture": {"reaction": "Mg_Hf–Sc_Hf(-1) + h⁺ → Mg_Hf–Sc_Hf(0)", "centre": "attractive", "energy_released_eV": {"HSE06": 0.93, "DD-r²SCAN": 1.24, "HISS": 1.4, "r²SCAN": 0.2}, "barrier_rests_on_an_extended_curve_in": "HSE06, DD-r²SCAN and r²SCAN", "barrier_on_the_curves_eV": {"HSE06": 0.03, "DD-r²SCAN": 0.0, "HISS": 0.0}, "Marcus's_barrier_eV": {"HSE06": 0.04, "DD-r²SCAN": 0.01, "HISS": 0.01, "r²SCAN": 0.15}, "absorbed_light_that_frees_the_carrier_eV": {"HSE06": 2.46, "DD-r²SCAN": 2.8, "HISS": 3.05, "r²SCAN": 1.38}, "doubts_on_the_cross_section": "A value over 1.7e-14 cm² passes what s-wave scattering allows at 300 K, so it only shows that the capture is very fast.", "direct_multiphonon_cross_section_at_300_K_cm²": {"HSE06": 1.2e-13, "DD-r²SCAN": 2.8e-13, "HISS": 2.7e-13, "r²SCAN": 4.1e-15}, "its_range_among_the_hybrids_in_decades": 0.4, "in_HSE06": {"coupling_eV_per_u½Å": 0.043, "coupling_taken_at": "Mg_Hf–Sc_Hf(0)", "Sommerfeld_factor_at_300_K": 9.0, "coefficient_at_300_K_cm³_per_s": 9.1e-07, "cross_section_cm²": {"150 K": 2.3e-13, "450 K": 8.4e-14}, "its_activation_energy_near_300_K_eV": -0.02}}, "agreement_between_methods": {"the_level_lies": {"in the gap's lower half": "HSE06, DD-r²SCAN, HISS and r²SCAN"}, "the_lower_barrier_on_the_curves_is": {"the hole's": "HSE06, DD-r²SCAN, HISS and r²SCAN"}, "the_electron's_capture_is": {"inverted": "HSE06, DD-r²SCAN, HISS and r²SCAN"}, "the_hole's_capture_is": {"not inverted": "HSE06, DD-r²SCAN, HISS and r²SCAN"}, "range_of_λ_among_the_hybrids_as_percent_of_its_mean": 13}, "atoms_in_HSE06": {"orbital_that_takes_the_carrier": "By Löwdin's projections at x = 0.5 and one k-point, which can make like atoms differ, it has 49% on O1 (mostly p) and 29% on O2 (mostly p), and 2% on the half of the atoms that is furthest from the defect.", "bonds_and_near_distances_that_change_most_Å_from_0_to_-1": ["Zr2–O2 2.570 → 2.285", "Zr1–O2 3.020 → 2.836", "O1–O2 1.310 → 1.461", "Zr1–O1 2.336 → 2.186", "Sc1–O2 2.297 → 2.159", "Zr2–O14 2.149 → 2.261"], "columns": "atom | place at x = 0, in Å from the defect's middle | move to x = 1, in Å | moments at x = 0 and 1, in μB | Bader charges likewise", "nearest_atoms": ["Sc1 | 2.27 1.45 0.39 | -0.07 -0.07 -0.03 | 0.02 0.00 | 2.17 2.18", "Mg1 | -0.49 -1.75 0.53 | 0.04 0.12 -0.03 | 0.01 0.00 | 1.76 1.77", "O1 | -0.41 0.01 -0.52 | -0.04 0.04 -0.04 | 0.50 0.00 | -0.42 -0.78", "O2 | 0.87 -0.21 -0.36 | 0.12 0.06 -0.20 | 0.38 0.00 | -0.48 -0.79", "O3 | -1.92 -2.47 1.63 | 0.02 0.03 -0.04 | 0.00 0.00 | -1.43 -1.42", "O4 | 0.79 -2.85 1.63 | 0.01 0.03 -0.01 | 0.00 0.00 | -1.43 -1.42", "O5 | 3.43 2.70 1.59 | -0.01 -0.01 0.00 | 0.00 0.00 | -1.37 -1.38", "O6 | 0.76 2.30 1.56 | -0.01 0.01 0.00 | 0.00 0.00 | -1.39 -1.39", "O7 | 3.26 2.72 -0.97 | -0.02 -0.02 0.00 | 0.00 0.00 | -1.39 -1.39", "O8 | 3.78 0.24 -0.46 | 0.01 -0.01 -0.01 | 0.00 0.00 | -1.38 -1.38", "O9 | 2.70 0.30 2.13 | 0.00 -0.01 0.00 | 0.00 0.00 | -1.36 -1.37", "O10 | 0.65 -2.72 -0.99 | -0.03 -0.04 0.01 | 0.01 0.00 | -1.43 -1.43", "O11 | 0.04 -0.44 2.24 | 0.02 0.01 0.01 | 0.00 0.00 | -1.37 -1.37", "Zr1 | -0.72 1.36 -2.40 | 0.03 -0.06 0.07 | 0.00 0.00 | 2.71 2.73", "O13 | 0.11 -0.39 -3.02 | 0.01 0.02 -0.09 | 0.02 0.00 | -1.35 -1.35", "O14 | 3.41 -2.40 -3.54 | 0.01 0.00 0.01 | 0.00 0.00 | -1.38 -1.39"]}, "curves_in_HSE06": {"columns": "x | Q in u½Å | the cell's energy in eV above its own minimum, of Mg_Hf–Sc_Hf(0) | of Mg_Hf–Sc_Hf(-1). Brackets mark a point that the curve leaves out, as one charge's electrons are changing their state there or before it, and a dash one that wasn't obtained.", "points": ["-1.43 | -3.54 | 2.591 | 6.943", "-1.05 | -2.60 | 1.399 | 5.051", "-0.70 | -1.71 | 0.605 | 3.496", "-0.35 | -0.86 | 0.150 | 2.241", "0.00 | 0.00 | 0.000 | 1.244", "0.25 | 0.62 | 0.073 | 0.705", "0.50 | 1.23 | 0.279 | 0.316", "0.75 | 1.85 | 0.578 | 0.080", "1.00 | 2.46 | (0.852) | 0.000", "1.33 | 3.28 | (1.024) | 0.144", "1.68 | 4.13 | – | 0.606", "2.02 | 4.98 | – | 1.406", "2.38 | 5.86 | – | 2.599"]}, "host_crystal": {"primitive_cell_Å": ["0.0000 5.0511 0.0000", "-0.0077 0.0000 5.0781", "5.2654 0.0000 -0.0080"], "supercell_matrix": [[-2, 1, -1], [1, -2, -1], [-1, -2, 1]], "nearest_image_Å": 12.5, "means_over_directions_in_r²SCAN": {"optical_permittivity": 4.88, "static_permittivity": 23.6, "mean_longitudinal_optical_phonon_meV": 83}, "masses_of_one_band_and_valley_in_HSE06": {"electron": {"density_of_states": 1.8, "harmonic_mean": 1.8}, "hole": {"density_of_states": 2.5, "harmonic_mean": 1.7}}}, "notes_on_the_results": {"notes_with_values_in_HSE06_unless_they_name_another_method": ["The search for starts, in HSE06 or r²SCAN, met a state well under its own lowest Mg_Hf–Sc_Hf(0), at this charge or another, in which the host had rearranged further or another defect had formed. That state wasn't taken as a start.", "This Mg_Hf–Sc_Hf(-1) lies 0.04 eV above the lowest that was found at that charge. The level between the two charges' lowest states is at 0.89 eV from the valence band's edge."]}, "run_times": ["HSE06 relaxation and search for lower electronic states in our DFT code, 3 runs (144 atoms): 30 to 37 s each on one H100.", "HSE06 in our DFT code: both charges' relaxations, the points of both curves, and the searches for lower electronic states (144 atoms): 247 s on one H100.", "HSE06 relaxation of the perfect supercell, and band edges in the primitive cell, in our DFT code (144 atoms): 24 s on one H200.", "HSE06 electron–phonon couplings with the band edges in our DFT code (144 atoms): 145 s on one H100.", "DD-r²SCAN in our DFT code: both charges' relaxations, the points of both curves, and the searches for lower electronic states (144 atoms): 306 s on one H100.", "DD-r²SCAN relaxation of the perfect supercell, and band edges in the primitive cell, in our DFT code (144 atoms): 24 s on one H200.", "HISS in our DFT code: both charges' relaxations, the points of both curves, and the searches for lower electronic states (144 atoms): 306 s on one H100.", "HISS relaxation of the perfect supercell, and band edges in the primitive cell, in our DFT code (144 atoms): 34 s on one H200.", "r²SCAN in our DFT code: both charges' relaxations, the points of both curves, and the searches for lower electronic states (144 atoms): 963 s on 32 vCPUs (Intel Xeon 6975P-C).", "r²SCAN relaxation of the perfect supercell, and band edges in the primitive cell, in our DFT code (144 atoms): 17 s on 32 vCPUs (AMD EPYC)."]}